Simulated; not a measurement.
{"formula": "Ca2LaRu", "space_group": "Pnma", "property": "orbital make-up of the electronic states", "method": {"name": "r²SCAN, with Löwdin's projections of the states", "program": "our DFT code", "known_error": "In our tests on 61 crystals, our DFT code and VASP agreed within 0.05 eV on a centre and 1 point on a share nine times in ten, but another choice of orbitals often changes a share by 10 to 60% of itself, and typically moves a centre by 0.1 eV, or by 0.3 for an early metal's d and 0.7 for a metal's p."}, "notes": ["Our DFT code projects the states on free atoms' orbitals, made orthogonal by Löwdin's method, and our own script averages over energy, so counts and shares are approximate."], "caution": "The crystal's structure or ground state is in some doubt; see the notes after the results.", "structure": {"cell": {"a": 7.544, "b": 9.919, "c": 6.682}, "sites": [["Ca", "8d", 0.1668, 0.0716, 0.1706], ["La", "4c", 0.0668, 0.25, 0.649], ["Ru", "4c", 0.3557, 0.25, 0.511]], "relaxed_in": "r²SCAN", "starting_structure": "a calculated one from the Alexandria database"}, "values": {"filled_shells": null, "shares_at_the_fermi_level_percent": null}, "ground_state": {"method": "r²SCAN", "program": "our DFT code", "energy_above_hull_meV_per_atom": 0, "magnetic_order": "ferromagnetic"}, "notes_on_the_results": {"notes": ["A run for this analysis departs from the ground state's: a moment differs by 0.33 μB. So one of the two isn't converged, or they are in different states. For that reason its figures, which follow, don't count as the crystal's values. Filled states per atom, of the shells that this analysis covers, with their centre, and in brackets their mean energies around the 10% and the 90% mark: La 5d, 2.4 electrons at −1.87 eV (−2.76 to −0.32); La 4f, 0.3 electrons at −1.62 eV (−2.50 to −0.60); Ru 4d, 7.7 electrons at −1.91 eV (−2.67 to −1.06). Energies are from the Fermi level, and states are counted down to −12 eV, or −17 for La 5d. A shell may have gaps between its marks, and a little weight in a distant band can pull either one far out. The d shell of La is wide enough to take in part of its neighbours' states, so its count can be too high. The f shell of La is empty in the free atom, so what is counted in it is mixed in from other states, and depends much on the projection.", "A run for this analysis departs from the ground state's: a moment differs by 0.33 μB. So one of the two isn't converged, or they are in different states. For that reason its figures, which follow, don't count as the crystal's values. States at the Fermi level, per eV and per atom of each element: Ca 3d 0.382, La 5d 0.626, La 4f 0.044 and Ru 4d 0.336. So the states there are 32% Ca 3d, 26% La 5d, 2% La 4f, 14% Ru 4d and 26% in other orbitals. The d shells of Ca and La are wide enough to take in part of their neighbours' states, so their shares can be too high. All the states, of both spins, per eV and atom: 0.599 at the Fermi level. Below it they average 0.635 over 0.3 eV and 0.842 over 1.5 eV, and above it 0.725 and 0.916. Within 1.5 eV of the Fermi level, and averaged over about 0.1 eV, that density is highest (2.09) at the lower end of that range. It is lowest (0.58) at −0.75 eV.", "The remaining notes are on the crystal's structure and ground state.", "DFT often gives a metal weak moments that the real one lacks, so this one's may not be real."]}, "run_times": {"this_property": ["Our DFT code, r²SCAN single point with density of states, 8 runs (16 atoms, 630-point k-mesh for the density of states, spin-polarised): from 2.8 min (120 k-points) to 5.9 min (336 k-points) on 16 vCPUs (AMD EPYC), summing to 33 min.", "Of these, the runs added for the analysis of the shells (methods run: r²SCAN) used 4.3 vCPU-hours.", "Of these, the runs added for the analysis of the Fermi level (methods run: r²SCAN) used 4.6 vCPU-hours.", "A calculation may also rest on runs that weren't added for it."]}}